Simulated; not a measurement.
{"material": "amorphous SiO₂/largely crystalline HfO₂ with an oxide layer of 75% Dy and 25% Rb", "family": "dipole layers between amorphous silica and largely crystalline hafnia", "design": {"dopant": "Rb", "codopant": "Dy", "share": 75}, "added_cations_1e14_per_cm2": {"Dy": 5.44, "Rb": 1.81}, "method": "Learned potentials made this structure. NEP89 quenched the two films, and PET-MAD relaxed them, and then, with every mass set to 25 u, melted the middle of the stack at 5000 K, held it at 3200 K for 4.5 ps, cooled it to 1400 K in 9 ps and then to 100 K, and relaxed it. r²SCAN in our DFT code at 500 eV (PAW, Γ point, dipole correction) then relaxed it for up to 12 steps, towards 0.12 eV/Å. Atoms tagged 0 stayed where the potentials put them, and those tagged 2 moved as one body. The undoped stacks' and crystalline oxides' values were calculated beforehand in our DFT code, with the same PAW files. A threshold shift is the vacuum step of a blank, which is the same stack with a layer of HfO₂, less this stack's. The learned potential is poor for open 4f shells, so it melted Y in place of Dy, and only the DFT relaxation tells the two apart. There Dy is trivalent, with its 4f electrons held in the core, so their levels are left out of the gap.", "check_against_measurements": "This method missed its check: for six elements, differences between mean shifts were 0.32 V off, where 0.25 was allowed and predicting no change gives 0.44. That supports a large change's direction, and not its size. The other quantities are unchecked. Measured with Dy alone, in other stacks: about −0.25 V from a 1 nm cap, of which an unknown share reached the interface (Van Elshocht et al., Journal of Vacuum Science and Technology B 27, 209, 2009). No measured shift was compared for Rb.", "limits": "There is no silicon channel, gate metal or fixed charge, and the layer was put at the interface by hand. The potentials have no explicit long-range electrostatics. PET-MAD's energies favour large dipoles more than r²SCAN's do, so it probably exaggerates differences between layers. The slab's free faces can set its gap. The melt's height is fixed by an assumed volume for each oxide, which the added thickness mostly repeats.", "note": "This is one small glass. Its step scatters from glass to glass by 0.6 to 1.2 V, depending on the layer, so only the mean of many is a prediction. A state's shares are as our DFT code divides it among the atoms, and another division would give other shares.", "caution": "Some of these results are doubtful; see the notes after them.", "zero_of_the_shifts": "The blank only adds HfO₂ to HfO₂, which should shift nothing, yet its vacuum step lies 0.26 ± 0.05 V from that of the stack with no layer, for an unknown cause. So the zero of these shifts is unsure by about that much, and those from the blank were mostly more negative than the measured ones.", "threshold_shift_of_all_cells_V": {"mean": -0.789, "standard_error": 0.092, "cells": 127, "mean_from_the_stack_with_no_layer": -0.521}, "r2SCAN": {"vacuum_step_hafnia_less_silica_eV": -2.294, "slab_gap_eV": 3.243, "highest_filled_state_shares": {"Si": 0.03, "O": 0.95, "Hf": 0.0, "Rb": 0.0, "Dy": 0.01}, "lowest_empty_state_shares": {"Si": 0.02, "O": 0.54, "Hf": 0.24, "Rb": 0.02, "Dy": 0.19}, "threshold_shift_V": 0.499, "largest_force_left_eV_per_angstrom": 0.055, "dopants": {"Dy": {"effective_coordination_number": 5.25, "oxygen_bond_angstrom": 2.247, "share_of_its_oxygens_on_Si": 0.46, "share_of_its_oxygens_on_Hf": 0.62}, "Rb": {"effective_coordination_number": 7.57, "oxygen_bond_angstrom": 3.133, "share_of_its_oxygens_on_Si": 0.06, "share_of_its_oxygens_on_Hf": 1.0}}, "Si_O_Si_bridges": 42, "oxygens_on_one_Si": 12, "O_O_bonds": 0}, "structure_from_the_learned_potentials": {"cell_angstrom": [10.5, 10.5, 29.0], "elements": "Si O O Si O O Si O O O O O O O O O O O Si Si O Si O O O O Si Si O O Si O O Si Si O Si O Si Si O O O O Si Si O O O O O O O Si Si O O O Si Si Si O O Si O O O Si O O O Si O O O O Hf O O O O Hf O O O O Hf O O O O O O Hf O Hf O O Hf O O O O Hf Hf Hf Hf Hf O Hf Hf Hf Hf O Hf Hf Hf O Hf O O O O Hf O Hf O O O O O O O O O O Hf O O Hf O Hf O O Rb O Rb O Dy O O Dy O O O O Dy Dy O O Dy Dy", "tags": "001001101000110110010000100110111011001001111000011011011100100101110101111211211112112222121222212212221121211121221122111221112212122211222112111111111111111111", "positions_angstrom": [[9.808, 4.388, 5.888], [6.827, 3.411, 7.681], [7.685, 6.46, 12.921], [0.954, 9.727, 6.335], [6.502, 7.398, 5.339], [4.998, 6.831, 9.656], [3.022, 4.504, 9.087], [2.878, 5.903, 8.244], [8.297, 7.647, 9.672], [0.759, 0.532, 5.349], [5.803, 4.938, 5.891], [9.678, 7.114, 7.343], [10.237, 6.134, 12.56], [4.471, 1.031, 11.332], [9.866, 4.404, 7.502], [2.848, 8.266, 9.031], [9.822, 3.084, 9.795], [4.779, 7.23, 7.176], [6.358, 0.833, 6.323], [10.329, 0.091, 10.598], [8.28, 4.0, 5.493], [10.03, 7.358, 5.78], [0.396, 3.266, 5.395], [7.738, 0.859, 7.222], [5.784, 4.129, 10.512], [0.888, 8.255, 5.654], [6.811, 3.658, 6.085], [0.604, 5.686, 11.269], [2.91, 9.377, 11.271], [4.859, 0.7, 7.039], [9.458, 4.496, 9.075], [5.144, 6.053, 12.197], [6.944, 0.582, 11.664], [3.263, 0.778, 7.473], [5.834, 3.378, 8.99], [3.305, 4.808, 10.665], [3.914, 7.117, 8.519], [10.159, 9.804, 7.357], [5.934, 0.677, 10.46], [6.037, 6.415, 6.534], [4.265, 3.652, 8.5], [9.16, 4.215, 13.962], [6.179, 1.851, 9.436], [1.796, 3.447, 9.173], [4.6, 4.661, 11.595], [0.844, 1.93, 6.2], [7.196, 6.24, 7.693], [6.655, 10.052, 5.342], [10.175, 5.834, 5.213], [0.879, 1.374, 10.803], [10.434, 5.627, 9.802], [2.39, 1.992, 6.763], [1.669, 6.944, 11.139], [3.752, 10.382, 10.331], [7.415, 8.677, 5.736], [0.626, 9.25, 10.141], [7.994, 4.778, 9.594], [3.128, 0.721, 9.103], [9.21, 0.554, 7.869], [8.287, 7.394, 8.111], [0.807, 2.954, 10.379], [6.299, 2.237, 5.478], [8.869, 8.301, 5.092], [1.941, 8.35, 10.386], [10.222, 1.77, 7.4], [9.294, 6.515, 15.075], [9.63, 10.292, 12.022], [9.036, 5.862, 13.609], [7.6, 8.695, 7.379], [9.177, 0.406, 9.485], [2.43, 9.941, 7.003], [8.785, 2.788, 14.674], [4.6, 4.827, 17.423], [3.864, 7.11, 15.023], [6.502, 4.934, 20.385], [6.239, 9.037, 23.897], [8.172, 3.381, 19.95], [3.379, 10.067, 15.402], [2.741, 9.04, 23.899], [7.562, 1.864, 18.827], [10.059, 1.872, 15.119], [8.117, 10.424, 13.242], [5.471, 1.831, 15.328], [4.485, 6.635, 21.894], [8.819, 6.816, 17.84], [2.195, 2.735, 19.379], [4.484, 2.637, 23.471], [9.737, 6.598, 23.856], [0.987, 9.359, 22.085], [2.737, 3.785, 23.908], [7.984, 3.23, 16.002], [6.235, 1.344, 23.841], [7.843, 1.883, 13.686], [2.738, 10.474, 22.365], [0.98, 1.389, 21.886], [6.239, 10.475, 22.369], [4.483, 1.384, 21.885], [4.966, 0.88, 17.74], [9.739, 10.479, 22.371], [9.739, 9.042, 23.903], [9.525, 5.219, 20.215], [4.488, 9.357, 22.08], [7.988, 1.388, 21.889], [4.489, 7.891, 23.475], [0.978, 1.179, 19.663], [7.98, 10.359, 19.368], [0.985, 2.637, 23.476], [2.512, 8.389, 15.832], [6.232, 3.786, 23.898], [0.985, 4.318, 19.522], [7.751, 6.515, 19.539], [10.164, 0.149, 16.285], [7.99, 7.891, 23.476], [6.093, 0.117, 20.239], [6.236, 5.225, 22.374], [2.736, 5.226, 22.381], [4.636, 4.985, 19.464], [2.732, 0.159, 20.162], [0.988, 7.893, 23.48], [9.735, 1.346, 23.846], [7.745, 8.44, 19.565], [3.237, 7.808, 17.502], [7.747, 4.451, 18.328], [9.737, 5.228, 22.382], [7.991, 6.637, 21.893], [5.01, 6.85, 16.938], [9.787, 0.012, 20.218], [5.748, 6.667, 18.817], [7.988, 4.111, 22.088], [7.992, 9.36, 22.083], [2.731, 5.292, 20.136], [2.738, 6.598, 23.852], [5.064, 3.029, 19.358], [2.733, 1.344, 23.836], [0.987, 4.112, 22.093], [6.241, 6.595, 23.846], [5.198, 10.419, 15.964], [6.213, 9.735, 14.032], [4.483, 4.108, 22.083], [7.986, 2.639, 23.475], [9.735, 3.788, 23.908], [4.477, 1.149, 19.688], [0.684, 4.729, 17.663], [0.983, 6.64, 21.898], [2.467, 3.641, 15.478], [8.898, 9.677, 14.856], [1.105, 8.023, 19.431], [4.479, 3.622, 12.821], [5.561, 1.876, 13.179], [0.632, 8.914, 16.069], [5.966, 8.766, 16.763], [6.182, 2.91, 17.292], [6.525, 6.521, 15.642], [8.623, 10.12, 17.442], [0.986, 4.088, 11.586], [5.254, 9.841, 9.842], [5.72, 7.312, 13.795], [9.242, 5.012, 16.767], [10.088, 2.766, 19.788], [0.818, 0.716, 17.762], [8.11, 8.126, 16.279], [6.891, 6.314, 10.546]]}, "structure_after_r2SCAN": {"cell_angstrom": [10.5, 10.5, 29.0], "elements": "Si O O Si O O Si O O O O O O O O O O O Si Si O Si O O O O Si Si O O Si O O Si Si O Si O Si Si O O O O Si Si O O O O O O O Si Si O O O Si Si Si O O Si O O O Si O O O Si O O O O Hf O O O O Hf O O O O Hf O O O O O O Hf O Hf O O Hf O O O O Hf Hf Hf Hf Hf O Hf Hf Hf Hf O Hf Hf Hf O Hf O O O O Hf O Hf O O O O O O O O O O Hf O O Hf O Hf O O Rb O Rb O Dy O O Dy O O O O Dy Dy O O Dy Dy", "tags": "001001101000110110010000100110111011001001111000011011011100100101110101111211211112112222121222212212221121211121221122111221112212122211222112111111111111111111", "positions_angstrom": [[9.808, 4.388, 5.888], [6.827, 3.411, 7.681], [7.713, 6.528, 12.876], [0.954, 9.727, 6.335], [6.502, 7.398, 5.339], [4.996, 6.828, 9.653], [3.027, 4.507, 9.088], [2.878, 5.903, 8.244], [8.302, 7.65, 9.67], [0.759, 0.532, 5.349], [5.803, 4.938, 5.891], [9.678, 7.114, 7.343], [10.268, 6.227, 12.508], [4.489, 1.062, 11.358], [9.866, 4.404, 7.502], [2.869, 8.286, 9.004], [9.822, 3.096, 9.795], [4.779, 7.23, 7.176], [6.358, 0.833, 6.323], [10.349, 0.116, 10.579], [8.28, 4.0, 5.493], [10.03, 7.358, 5.78], [0.396, 3.266, 5.395], [7.738, 0.859, 7.222], [5.783, 4.151, 10.51], [0.888, 8.255, 5.654], [6.811, 3.658, 6.085], [0.616, 5.724, 11.226], [2.925, 9.393, 11.254], [4.859, 0.7, 7.039], [9.454, 4.501, 9.067], [5.153, 6.089, 12.194], [6.968, 0.667, 11.698], [3.263, 0.778, 7.473], [5.837, 3.396, 8.991], [3.305, 4.82, 10.666], [3.914, 7.117, 8.519], [10.159, 9.804, 7.357], [5.955, 0.717, 10.489], [6.037, 6.415, 6.534], [4.265, 3.652, 8.5], [9.187, 4.335, 13.923], [6.181, 1.872, 9.447], [1.8, 3.453, 9.167], [4.607, 4.7, 11.588], [0.844, 1.93, 6.2], [7.196, 6.24, 7.693], [6.655, 10.052, 5.342], [10.175, 5.834, 5.213], [0.889, 1.399, 10.801], [10.427, 5.646, 9.773], [2.39, 1.992, 6.763], [1.693, 6.971, 11.086], [3.778, 10.415, 10.348], [7.415, 8.677, 5.736], [0.653, 9.288, 10.103], [7.988, 4.772, 9.586], [3.153, 0.731, 9.107], [9.21, 0.554, 7.869], [8.287, 7.394, 8.111], [0.807, 2.979, 10.373], [6.299, 2.237, 5.478], [8.869, 8.301, 5.092], [1.959, 8.38, 10.347], [10.222, 1.77, 7.4], [9.336, 6.657, 15.014], [9.667, 10.301, 12.009], [9.076, 5.969, 13.563], [7.6, 8.695, 7.379], [9.178, 0.421, 9.486], [2.43, 9.941, 7.003], [8.87, 2.913, 14.661], [4.736, 4.984, 17.434], [3.978, 7.313, 15.019], [6.636, 5.126, 20.37], [6.369, 9.273, 23.882], [8.287, 3.588, 19.937], [3.474, 10.256, 15.465], [2.871, 9.276, 23.884], [7.681, 2.054, 18.831], [10.161, 2.04, 15.139], [8.184, 10.518, 13.24], [5.617, 1.935, 15.336], [4.615, 6.87, 21.88], [8.899, 6.989, 17.782], [2.283, 2.97, 19.279], [4.614, 2.872, 23.456], [9.867, 6.834, 23.841], [1.117, 9.595, 22.071], [2.867, 4.021, 23.893], [8.08, 3.372, 15.992], [6.365, 1.579, 23.827], [7.942, 1.974, 13.69], [2.868, 10.71, 22.35], [1.11, 1.624, 21.871], [6.369, 10.71, 22.354], [4.613, 1.62, 21.87], [5.076, 1.052, 17.738], [9.869, 10.714, 22.357], [9.869, 9.278, 23.888], [9.642, 5.452, 20.197], [4.618, 9.593, 22.065], [8.118, 1.623, 21.874], [4.619, 8.126, 23.46], [1.095, 1.41, 19.638], [8.115, 10.545, 19.363], [1.115, 2.872, 23.461], [2.604, 8.553, 15.825], [6.362, 4.021, 23.884], [1.083, 4.554, 19.532], [7.86, 6.711, 19.496], [10.242, 0.301, 16.286], [8.12, 8.126, 23.461], [6.231, 0.31, 20.236], [6.366, 5.461, 22.36], [2.866, 5.462, 22.366], [4.762, 5.167, 19.461], [2.846, 0.397, 20.151], [1.118, 8.128, 23.466], [9.865, 1.582, 23.831], [7.874, 8.628, 19.551], [3.329, 7.99, 17.491], [7.862, 4.623, 18.295], [9.867, 5.464, 22.367], [8.121, 6.872, 21.879], [5.098, 7.018, 16.923], [9.924, 0.22, 20.199], [5.852, 6.845, 18.808], [8.118, 4.346, 22.074], [8.121, 9.595, 22.068], [2.853, 5.491, 20.13], [2.868, 6.833, 23.837], [5.183, 3.207, 19.368], [2.863, 1.579, 23.822], [1.117, 4.348, 22.079], [6.371, 6.83, 23.831], [5.32, 10.54, 15.984], [6.333, 9.778, 14.083], [4.613, 4.343, 22.068], [8.116, 2.875, 23.461], [9.865, 4.023, 23.893], [4.621, 1.329, 19.685], [0.765, 4.947, 17.682], [1.113, 6.875, 21.883], [2.513, 3.09, 16.234], [9.022, 9.852, 14.858], [1.204, 8.246, 19.386], [4.513, 3.665, 12.814], [5.633, 1.981, 13.186], [0.73, 9.078, 16.131], [6.08, 8.91, 16.83], [6.301, 3.075, 17.287], [6.598, 6.692, 15.615], [8.714, 10.281, 17.439], [0.977, 4.13, 11.562], [5.29, 9.864, 9.892], [5.78, 7.401, 13.745], [9.346, 5.174, 16.717], [10.206, 2.988, 19.809], [0.922, 0.968, 17.73], [8.179, 8.284, 16.221], [6.9, 6.317, 10.542]]}, "notes_on_the_results": {"known_limit": "Where our DFT code holds a lanthanide's 4f shell in the core, it uses pslibrary's PAW files with an added f projector. That projector was set by agreement with VASP, so a repeat in VASP isn't wholly independent. "}, "run_times": ["melt and quench of 2 cells with the learned potential PET-MAD, 64 runs (162 atoms): 2,013 to 7,165 s each on 4 vCPUs (AMD EPYC, Intel Xeon).", "r²SCAN relaxation in our DFT code, 127 runs (162 atoms): 134 to 1,082 s each on 16 vCPUs (AMD EPYC, Intel Xeon).", "HSE06 single point in our DFT code, 4 runs (162 atoms): 441 to 840 s each on 16 vCPUs (AMD EPYC, Intel Xeon)."]}